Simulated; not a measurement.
{"formula": "BiGeSbO6", "space_group": "P312", "property": "Raman spectrum", "method": {"name": "harmonic modes at Γ, from force constants, Born charges and Raman tensors by perturbation theory in r²SCAN, with Placzek's formula for a powder's areas at 532 nm and 300 K, off resonance", "program": "The DFT code, with our own scripts for the modes, their symmetries and their areas", "known_error": "In our tests on 40 insulators, half of 110 measured Raman lines were met within 1.4%, and nine in ten within 7%; the line of largest area was the one that is measured strongest in 8 of 10 crystals (whose spectra we took from memory), and no efficiency was set against a measured one."}, "notes": ["Strongest means of largest area. Widths aren't calculated, and a narrow line may stand taller.", "Only a few kinds of bond are examined in naming a mode's motion, so it may also stretch others.", "The vibrations are calculated without spin–orbit coupling, which can shift them with such heavy atoms.", "The remaining notes are on the crystal's structure and ground state.", "With spin–orbit coupling a gap in r²SCAN is usually too narrow, so it needn't be nearer the real one than the gap without."], "caution": "Some of these results are doubtful; see the notes after them.", "values": {"lines_allowed_by_symmetry": 11, "strongest_line_cm-1": 694, "strongest_line_percent_of_area": 37, "strongest_line_efficiency_1e-9_per_cm_per_sr": 150, "total_efficiency_1e-9_per_cm_per_sr": 410, "lines": [{"frequency_cm-1": 101, "symmetry": "E", "area_percent_of_strongest": "<1", "kinetic_energy_and_motion": "Bi 58%, Sb 17%, O 16%"}, {"frequency_cm-1": 243, "symmetry": "E", "area_percent_of_strongest": 34, "kinetic_energy_and_motion": "O 92%"}, {"frequency_cm-1": 304, "symmetry": "E", "area_percent_of_strongest": 3, "kinetic_energy_and_motion": "O 89%"}, {"frequency_cm-1": 340, "symmetry": "E", "area_percent_of_strongest": 94, "kinetic_energy_and_motion": "Ge 60%, Sb 29%"}, {"frequency_cm-1": 352, "symmetry": "A1", "area_percent_of_strongest": 6, "kinetic_energy_and_motion": "O 100%"}, {"frequency_cm-1": 388, "symmetry": "E", "area_percent_of_strongest": 4, "kinetic_energy_and_motion": "O 86%; stretches Ge–O"}, {"frequency_cm-1": 506, "symmetry": "E", "area_percent_of_strongest": 8, "kinetic_energy_and_motion": "O 93%; stretches Sb–O and Ge–O"}, {"frequency_cm-1": 537, "symmetry": "E", "area_percent_of_strongest": "<1", "kinetic_energy_and_motion": "O 98%; stretches Sb–O"}, {"frequency_cm-1": 649, "symmetry": "A1", "area_percent_of_strongest": 3, "kinetic_energy_and_motion": "O 100%; stretches Ge–O"}, {"frequency_cm-1": 681, "symmetry": "E", "area_percent_of_strongest": 16, "kinetic_energy_and_motion": "O 97%; stretches Sb–O"}, {"frequency_cm-1": 694, "symmetry": "A1", "area_percent_of_strongest": 100, "kinetic_energy_and_motion": "O 100%; stretches Sb–O"}], "optical_modes_by_where_symmetry_allows_them": {"Raman": "3A1", "infrared": "5A2", "Raman and infrared": "8E"}, "mean_electronic_permittivity": 4.63}, "structure": {"cell": {"a": 5.139, "c": 5.016}, "sites": [["Bi", "1a", 0, 0, 0], ["Ge", "1d", "1/3", "2/3", 0.5], ["Sb", "1f", "2/3", "1/3", 0.5], ["O", "6l", 0.0118, 0.3778, 0.2868]], "relaxed_in": "r²SCAN", "starting_structure": "a calculated one, made by putting other elements into a structure from the Materials Project or the Crystallography Open Database and relaxing it with the learned potential PET-OMat"}, "ground_state": {"method": "r²SCAN", "program": "dft", "energy_above_hull_meV_per_atom": 4, "magnetic_order": "none"}, "notes_on_the_results": {"notes": ["The line at 340 cm⁻¹ is 94% as strong as the strongest, so a small error could make them change places.", "In the vibration at 694 cm⁻¹, with the largest move of an atom taken as 0.1 Å, the first-order changes of length include +0.03 Å for Ge–O (1.90 Å long), +0.09 Å for Sb–O (1.98 Å long) and −0.08 Å for Bi–O (2.39 Å long).", "Polar modes are given at their transverse frequencies, with only the Raman area that is scattered within about 15 cm⁻¹ of those. Their longitudinal and oblique waves scatter at other frequencies, up to 709 cm⁻¹, and are left out of the lines, the total and the shares.", "A separate calculation of its harmonic spectrum, by frozen waves, found no imaginary mode at its own wavevectors.", "The remaining notes are on the crystal's structure and ground state.", "Without spin–orbit coupling, a wide gap in r²SCAN of an oxide of Bi is typically within about 10% of the measured edge of absorption."]}, "run_times": {"this_property": ["r²SCAN DFPT Γ-point phonons, permittivity and Born charges with their ground state (9 atoms, 96 k-points, further k-points of its own for the field's response): 13 s on 16 vCPUs (AMD EPYC).", "r²SCAN DFPT Raman tensors and χ⁽²⁾ with their ground state (9 atoms, 3×3×3 k-mesh, 80-point k-mesh for the density and further k-points of its own for the field's response): 41 s on 16 vCPUs (Intel Xeon).", "Together these used 14 vCPU-minutes."]}}